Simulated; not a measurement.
{"formula": "Ba3P4", "space_group": "Fdd2", "property": "core-level binding energy in X-ray photoemission", "of": {"line": "P 2p3/2"}, "method": {"name": "HSE06 without the valence electrons' spin–orbit coupling, with a core electron taken out of one atom in a supercell of 42 atoms, and the valence electrons relaxed (ΔSCF)", "program": "dft", "known_error": "In our tests without moments, this calculation in HSE06 missed 25 measured lines of B to Ti by 0.45 eV on average, mostly on the low side."}, "notes": ["The hole leaves the supercell charged. The DFT code adds 0.23 eV for its periodic images, with the electrons' permittivity of 7.4 to 9.6 that it gives in r²SCAN.", "Counted from the valence band's top, an energy tells as much of that top as of the atom's charge, and a spectrum that is counted from the Fermi level would lie higher.", "The sites of P are numbered as the structure lists them, and a value without a site is the mean over its atoms.", "The energies are the calculation's own, with no measured line to set their scale. In the supercell, the DFT code's search for a lower state of the electrons was off. Satellites, vibrations and surfaces are left out."], "caution": "The crystal's structure or ground state is in some doubt; see the notes after the results.", "values": {"binding_energy_from_the_valence_band_top_eV": 128.07, "binding_energy_from_the_valence_band_top_by_site_eV": {"P1": 128.58, "P2": 127.55}, "counted_from": "the valence band's top"}, "structure": {"cell": {"a": 14.838, "b": 18.179, "c": 6.19}, "sites": [["Ba", "8a", 0, 0, 0], ["Ba", "16b", 0.0055, 0.1692, 0.4922], ["P", "16b", 0.0778, 0.4968, 0.0068], ["P", "16b", 0.097, 0.1729, 0.98]], "relaxed_in": "r²SCAN+rVV10", "starting_structure": "a measured one from the Crystallography Open Database"}, "ground_state": {"method": "r²SCAN+rVV10", "program": "dft", "energy_above_hull_meV_per_atom": 0, "magnetic_order": "none"}, "notes_on_the_results": {"notes": ["The same calculation in plain r²SCAN gives a mean of 130.12 eV. Part of that difference is the core's own, and alike in all of the element's crystals.", "The remaining notes are on the crystal's structure and ground state.", "At its size, the gap in r²SCAN+rVV10 is typically 20 to 40% too narrow, by our tests, and can be under half the real one."]}, "run_times": {"this_property": ["HSE06 single point (14 atoms, 24 k-points): 19 s on 16 vCPUs (AMD EPYC).", "r²SCAN DFPT permittivity and Born charges with their ground state (14 atoms, 81 k-points, further k-points of its own for the field's response): 29 s on 16 vCPUs (AMD EPYC).", "pydefect, image-charge correction: 1 s on 4 vCPUs (Intel Xeon).", "HSE06 ΔSCF core-level binding energy from a ground state and a spin-polarised core-hole run, 2 runs (42 atoms, 2×2×2 k-mesh): 14 to 15 min each on 32 vCPUs.", "r²SCAN+rVV10 single point (14 atoms, 24 k-points): 13 s on 4 vCPUs (AMD EPYC).", "r²SCAN single point (14 atoms, 24 k-points): 10 s on 4 vCPUs (AMD EPYC).", "r²SCAN ΔSCF core-level binding energy from a ground state and a spin-polarised core-hole run, 2 runs (42 atoms, 2×2×2 k-mesh): 52 to 71 s each on 16 vCPUs (AMD EPYC).", "Together these used 16 vCPU-hours."]}}